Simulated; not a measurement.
{"formula": "Sr8PtSi2O14", "space_group": "C2", "property": "point defect", "of": {"defect": "Pt on Sr's site", "site": ["Sr", "4c", 0.0924, 0.4808, 0.4596]}, "method": {"name": "r²SCAN supercell at one k-point, searched from several starting structures in PBEsol, corrected for its size, and set against HSE06's band edges", "program": "VASP 6.6.1, with our DFT code for the band edges and the permittivity, and pydefect 0.10.1 for the correction", "known_error": "This sort of defect wasn't checked systematically, but donors' levels deeper than 0.1 eV were 0.4 eV from measured ones on average, and anion vacancies' 0.6 eV; formation energies were 0.5 eV off for Schottky and Frenkel pairs, nearly all in halides, and a like calculation of neutral oxygen vacancies was 0.8 eV off."}, "notes": ["Charges from +4 to −2 were calculated, in a supercell of 100 atoms whose images lie 10.1 Å apart. There, at one mean-value k-point, away from Γ, VASP relaxed 27 defect structures with PBEsol, and then, with r²SCAN, the best at each charge that the defect held. A relaxation stops, often at its first step in the second functional, once it is predicted to gain under 4 meV more in the first or 8 meV in the second, and that gain is counted. One that runs out of steps may have up to 50 meV left. The size correction (after Kumagai and Oba) uses a static permittivity of 12.1 to 19.3 by axis. Of two sites it is on the one that is lowest at a charge of +2, by 0.35 eV in PBEsol. Its other charges were started only there, and on another site its levels may differ. Of the four sites that Sr has, only three were calculated.", "The band edges are HSE06's, by our DFT code, 4.0 eV apart. Aligned by the mean electrostatic potential, HSE06's valence-band top lies 0.89 eV below r²SCAN's, and its conduction-band bottom 0.47 eV above r²SCAN's, whose gap is 2.67 eV with the supercell's settings. These values leave out spin–orbit coupling, which narrows the ground state's gap by 0.10 eV. Unless it is said below, a deep level stays put while those edges move, so its depth changes by that edge's shift.", "Only the nearest neighbours are listed, so longer bonds may be left out.", "The remaining notes are on the crystal's structure and ground state.", "In our tests on compounds of Rh, Ir, Pd, Pt or Au with oxygen or a halogen, the gap in r²SCAN was typically 30 to 50% narrower than HSE06's, which may itself be too wide."], "caution": "Some of these results are doubtful; see the notes after them.", "structure": {"cell": {"a": 18.93, "b": 5.729, "c": 7.183, "beta": 110.54}, "sites": [["Sr", "4c", 0.0225, 0, 0.8007], ["Sr", "4c", 0.0924, 0.4808, 0.4596], ["Sr", "4c", 0.167, 0.5014, 0.9956], ["Sr", "4c", 0.1852, 0.9958, 0.292], ["Pt", "2a", 0, 0.5003, 0], ["Si", "4c", 0.1712, 0.9787, 0.7063], ["O", "4c", 0.0383, 0.5033, 0.7598], ["O", "4c", 0.0802, 0.261, 0.1414], ["O", "4c", 0.0799, 0.7381, 0.1406], ["O", "4c", 0.0874, 0.0205, 0.541], ["O", "4c", 0.1737, 0.0283, 0.9315], ["O", "4c", 0.1974, 0.7086, 0.6965], ["O", "4c", 0.2302, 0.1551, 0.6565]], "relaxed_in": "r²SCAN", "starting_structure": "a calculated one from the Materials Project"}, "values": {"stable_charges": null, "transition_levels": null, "formation_energy_with_fermi_level_at_valence_band_top_eV": null, "formation_energy_with_fermi_level_in_mid_gap_eV": null}, "ground_state": {"method": "r²SCAN", "program": "our DFT code", "energy_above_hull_meV_per_atom": 3, "magnetic_order": "none"}, "notes_on_the_results": {"notes": ["The defect's levels aren't settled, since at a charge of 0 a run didn't finish or didn't settle.", "The study goes on without counting those runs of the defect, so none of the numbers below is settled. As the Fermi level rises through the gap, the defect's charge goes from +1 to 0, then −1, then −2. (+1/0) lies 0.87 eV above the valence-band top and 3.16 eV below the conduction-band bottom. (0/−1) lies 1.94 eV above the valence-band top and 2.09 eV below the conduction-band bottom. (−1/−2) lies 2.65 eV above the valence-band top and 1.39 eV below the conduction-band bottom. But one of the defect's orbitals is on the border between those that move with their band edge and those that don't, which leaves its donor level (between 3.16 and 4.03 eV below the conduction-band bottom) unsettled.", "At a charge of +1, with one unpaired electron and 58% of the atoms' spin on two Pt and two O, it has 4 O at 2.02 to 2.12 Å, where Sr had 6 O at 2.43 to 2.71 Å (of which 2 O are now 3.34 to 3.69 Å away), and lies 0.9 Å off the site. At a charge of 0, it has 4 O at 2.02 to 2.19 Å, where Sr had 6 O at 2.43 to 2.71 Å (of which 2 O are now 3.35 to 3.71 Å away), and lies 0.9 Å off the site. At a charge of −1, with one unpaired electron and 76% of the atoms' spin on one Pt and one O, it has 4 O at 2.02 to 2.14 Å, where Sr had 6 O at 2.43 to 2.71 Å (of which 2 O are now 3.21 to 3.72 Å away), and lies 0.7 Å off the site, and one O atom has moved 0.8 Å towards the defect's site. At a charge of −2, it has 3 O at 2.07 to 2.82 Å, where Sr had 6 O at 2.43 to 2.71 Å (of which 3 O are now 3.24 to 3.70 Å away), and lies 1.0 Å off the site.", "Formation energy, not settled: 1.74 eV with the Fermi level in mid-gap (0.94 eV at the valence-band top and −1.66 eV at the conduction-band bottom), under the conditions of growth that favour the defect most, with chemical potentials, counted from the elements at 0 K, of 0.00 eV for Pt and −4.82 eV for Sr, in equilibrium with solid Sr₄PtO₆ from the Materials Project and solid Sr₃Pt₂O₆ (structure by analogy). Under the conditions that favour it least, it costs 1.34 eV more. Where the energy is below zero, the defect would form until it had moved the Fermi level. These energies put the crystal 3 meV per atom above its competing phases of other formulas, which is within the functional's error, so it is taken as level with them, which narrows the chemical potentials' range or fixes them.", "At a charge of 0 the defect can capture an electron from the conduction-band bottom, which frees 2.09 eV. Its luminescence isn't settled, since its levels aren't, so these numbers are only for information. The atoms then move, by 6.4 amu^½ Å in mass-weighted distance, and give 1.56 eV to phonons, so the emission peaks at 0.53 eV. Of that relaxation, 0.34 eV is the correction for the cell's size, mostly for the ions' polarisation beyond it. The motion and its forces are only those within the cell. By the forces that set off that motion, the phonons' mean energy is 37 meV, and so the Huang–Rhys factor is 42. That makes the band 0.56 eV wide at half its height in the cold, and 0.72 eV at 300 K. The two states' parabolas cross 0.05 eV up, which is the classical barrier to capture without light. Any error in HSE06's gap passes into these energies.", "At a charge of 0 at least one starting structure didn't settle, or rearranged the whole cell, and is left out. It didn't settle on every site, so a lower one may have been missed. Where Pt has a partly filled d or f shell, its levels are less sure, since r²SCAN misplaces such a shell. This method has missed carriers that trap themselves on low-spin Co in its oxides, so it may miss one on Pt here, and a level near a band edge may in truth be deeper."]}, "run_times": {"this_property": ["Our DFT code, r²SCAN single point (25 atoms, 24 k-points): 17 s on 4 vCPUs (AMD EPYC).", "Our DFT code, HSE06 single point with band energies (25 atoms, 36 k-points, bands at 3 k-points): 3.5 min on 16 vCPUs (AMD EPYC).", "Our DFT code, r²SCAN single point with band energies (25 atoms, 48 k-points, bands at 4 k-points): 38 s on 4 vCPUs (AMD EPYC).", "Our DFT code, r²SCAN DFPT Γ-point phonons, permittivity and Born charges with their ground state (25 atoms, 48 k-points, further k-points of its own for the field's response): 2.1 min on 16 vCPUs (AMD EPYC).", "pydefect, finite-size charge corrections, 27 runs: 2 to 3 s each on 4 vCPUs, summing to 57 s.", "Its runs, timed or not, include those on the perfect crystal, and any on an element, but not those behind its hull of competing phases."]}}